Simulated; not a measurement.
{"formula": "CsPbGaF6", "space_group": "P312", "property": "band gap", "method": {"name": "HSE06, without phonons or spin–orbit coupling, but for the values that name the coupling", "program": "dft", "known_error": "In our tests on ten halides of Tl or Pb, HSE06 without spin–orbit coupling missed the measured gap by 0.3 eV on average, either way."}, "notes": ["HSE06's band edges were sought on its k-mesh, at points where the ground state's bands lie at or near their edges, and where its own levels pointed to a narrower gap. So a place that symmetry doesn't fix is usually taken from those bands, and is only rough.", "The change that spin–orbit coupling makes to the gap is from HSE06 made self-consistent with it.", "In our tests on five halides of Tl or Pb, HSE06's gap with the coupling was 0.4 to 1.0 eV narrower than the measured one.", "Coordinates of k are in the reciprocal axes of the conventional cell."], "structure": {"cell": {"a": 6, "c": 6.091}, "sites": [["Cs", "1a", 0, 0, 0], ["Pb", "1d", "1/3", "2/3", 0.5], ["Ga", "1f", "2/3", "1/3", 0.5], ["F", "6l", 0.4136, 0.0659, 0.6789]], "relaxed_in": "r²SCAN", "starting_structure": "a calculated one from the Alexandria database"}, "values": {"band_gap_eV": 5.8, "gap_type": "indirect", "valence_top_at": "near k = (0.67, −0.33, 0.45)", "conduction_bottom_at": "A", "least_direct_gap_eV": 6.15, "least_direct_gap_at": "A", "band_gap_with_spin_orbit_eV": 5.5, "least_direct_gap_with_spin_orbit_eV": 5.78}, "ground_state": {"method": "r²SCAN", "program": "dft", "energy_above_hull_meV_per_atom": 53, "band_gap_eV": 4.9, "band_gap_with_spin_orbit_eV": 4.59, "magnetic_order": "none"}, "run_times": {"this_property": ["HSE06 single point with band energies, 2 runs (9 atoms, 3×3×3 k-mesh): 21 s (bands at 4 k-points) and 22 s (bands at 2 k-points) on 16 vCPUs (Intel Xeon).", "HSE06+SOC single point with band energies (9 atoms, 3×3×3 k-mesh, bands at 2 k-points): 91 s on 16 vCPUs (Intel Xeon).", "Together these used 36 vCPU-minutes."]}}